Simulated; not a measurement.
{"formula": "FeCoRuAl", "space_group": "F-43m", "property": "magnetocrystalline anisotropy and orbital moments", "method": {"name": "r²SCAN with spin–orbit coupling, by second variation with a local stand-in for r²SCAN's exchange–correlation kernel in the spins' response", "program": "dft", "known_error": "We haven't tested its orbital moments against measurements."}, "notes": ["Orbital moments are means over a site's atoms, within atomic spheres, in second variation, and positive where parallel to the atom's spin.", "The finest k-mesh has 729 points, with 41 empty bands and a smearing of 0.1 eV.", "The remaining notes are on the crystal's structure and ground state.", "r²SCAN puts the magnetic metals Cr, Fe and Co too low in energy beside many of their compounds, so one that has been made can seem unstable, most of all where that element is among its competing phases.", "r²SCAN can give a metal moments that are too large, or that the real one lacks, and can choose the wrong order."], "structure": {"cell": {"a": 5.831}, "sites": [["Fe", "4a", 0, 0, 0], ["Co", "4c", 0.25, 0.25, 0.25], ["Ru", "4d", 0.75, 0.75, 0.75], ["Al", "4b", 0.5, 0.5, 0.5]], "relaxed_in": "r²SCAN", "starting_structure": "a calculated one from the Open Quantum Materials Database"}, "values": {"anisotropy_constant_MJ_per_m3": null, "spin_magnetisation_T": 1.11, "orbital_moments_μB": {"spins along a": {"Fe": 0.047, "Co": 0.054, "Ru": -0.004}}}, "ground_state": {"method": "r²SCAN", "program": "dft", "energy_above_hull_meV_per_atom": 103, "magnetic_order": "ferromagnetic"}, "notes_on_the_results": {"notes": ["Spin–orbit coupling is added to the collinear state by second variation. In r²SCAN the spin moments within atomic spheres are Fe 3.05, Co 1.53, Ru 0.51, Al −0.06 μB.", "The crystal and its order are cubic, so to second order in the coupling no direction is favoured. The fourth-order constant that is left isn't calculated. In a metal it is usually some hundredths of a MJ/m³, but can be much more where an atom has a large orbital moment."]}, "run_times": {"this_property": ["r²SCAN single point with force-theorem magnetic anisotropy (4 atoms, 9×9×9 k-mesh, spin-polarised): 49 s on 4 vCPUs (Intel Xeon)."]}}